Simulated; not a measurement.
{"formula": "Mg3CuAl3Si2", "space_group": "P-62m", "property": "orbital make-up of the electronic states", "method": {"name": "r²SCAN, with Löwdin's projections of the states", "program": "our DFT code", "known_error": "In our tests on 61 crystals, our DFT code and VASP agreed within 0.05 eV on a centre and 1 point on a share nine times in ten, but another choice of orbitals often changes a share by 10 to 60% of itself, and typically moves a centre by 0.1 eV, or by 0.3 for an early metal's d and 0.7 for a metal's p."}, "notes": ["Our DFT code projects the states on free atoms' orbitals, made orthogonal by Löwdin's method, and our own script averages over energy, so counts and shares are approximate.", "A shell's centre is the mean energy of the middle 80% of its filled states, over all its element's atoms, and its marks are the means around their 10% and 90% points. Its count includes its share of the bonds, so a formally empty shell has one too.", "Energies are from the Fermi level, and states are counted down to −12 eV, or −17 for Al 3p and Si 3p. A shell may have gaps between its marks, so its centre is a mean and needn't be a level. Weight in a distant band can pull a mark far out, and the centre too.", "Densities of states are of both spins, and are converged to about 5%, except beside narrow peaks and in dips. Those at the Fermi level are averaged over about 0.1 eV, so beside a steep edge they take in its tail."], "caution": "Some of these results are doubtful; see the notes after them.", "structure": {"cell": {"a": 6.608, "c": 3.998}, "sites": [["Mg", "3f", 0.4044, 0, 0], ["Cu", "1a", 0, 0, 0], ["Al", "3g", 0.757, 0, 0.5], ["Si", "2d", "1/3", "2/3", 0.5]], "relaxed_in": "r²SCAN", "starting_structure": "a calculated one from the Alexandria database"}, "values": {"filled_shells": {"Cu 3d": {"electrons_per_atom": 9.7, "centre_eV": -4.18, "lower_mark_eV": -4.9, "upper_mark_eV": -3.4}, "Al 3p": {"electrons_per_atom": 2.6, "centre_eV": -4.19, "lower_mark_eV": -8.8, "upper_mark_eV": -1.0}, "Si 3p": {"electrons_per_atom": 3.7, "centre_eV": -3.3, "lower_mark_eV": -6.6, "upper_mark_eV": -0.9}}, "states_at_the_fermi_level_per_eV_per_atom": 0.29, "mean_states_per_eV_per_atom_in_ranges_from_the_fermi_level": {"−1.5 to 0 eV": 0.29, "−0.3 to 0 eV": 0.22, "0 to 0.3 eV": 0.28, "0 to 1.5 eV": 0.31}, "shares_at_the_fermi_level_percent": {"Al 3p": 30, "Si 3p": 22, "Cu 3d": 4, "the rest": 44}, "states_at_the_fermi_level_per_eV_per_atom_of_its_element": {"Cu 3d": 0.11, "Al 3p": 0.26, "Si 3p": 0.29}}, "ground_state": {"method": "r²SCAN", "program": "our DFT code", "energy_above_hull_meV_per_atom": 36, "magnetic_order": "none"}, "notes_on_the_results": {"notes": ["Within 1.5 eV of the Fermi level the density of states, per eV and atom and averaged over about 0.1 eV, is highest (0.39) at −1.05 eV. Within 1.5 eV of the Fermi level it is lowest (0.17) at −0.30 eV.", "The rest of the states lies in shells that aren't named, such as most elements' outer s, or in no orbital, as between the atoms. At the Fermi level it is so large that the named shells are a poor description. Most metals' empty p shells aren't projected on, so their neighbours' counts and shares take in part of that weight."]}, "run_times": {"this_property": ["Our DFT code, r²SCAN single point with density of states (9 atoms, 324 k-points, 2,448-point k-mesh for the density of states): 14 s on 16 vCPUs (AMD EPYC)."]}}